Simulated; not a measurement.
{"formula": "Rb3Sr2PuO6", "space_group": "C2/m", "property": "relaxed structure and formation energy", "method": {"name": "r²SCAN", "program": "dft", "known_error": "On compounds of Pa to Cm in our tests, with or without rVV10, it missed over 50 measured formation enthalpies by 0.07 to 0.08 eV per atom and 147 volumes by 2.2% on average."}, "notes": ["A learned potential took the relaxation's first steps, and DFT finished it. No distortion of lower symmetry was looked for, except any that an order of spins or orbitals brings, so the crystal may be unstable against one.", "The hull is built from a list of measured and predicted phases of these elements, in the same method. Most of those were relaxed by a learned potential and then loosely by DFT, which in a few left the potential's cell as it was.", "In our tests the cohesive energies of Th to Cm missed by up to 1 eV per atom.", "The density takes Pu's mass number as 244.", "A label such as Rb1 counts that element's sites, in the structure's order.", "The formation energy is relative to bcc Rb, fcc Sr (ferromagnetic in r²SCAN, unlike the real metal; the moments lower that metal by about 8 meV per Sr atom), distorted δ-Pu (not its usual form, antiferromagnetic in r²SCAN, unlike the real metal) and O₂ molecules.", "Our list of phases has no other structure of this formula, so none was compared.", "A partly filled 5f shell has several states in r²SCAN, and a calculation can end in one that is up to 0.1 eV per atom above the lowest, with another gap and another ranking of the magnetic orders.", "The moments on plutonium are the spins alone, without the orbital moment, which opposes the spin and is usually as large or larger. The real moments on plutonium, and their order, may be quite different, or they may vanish.", "Plutonium has no stable isotope, so this crystal is radioactive.", "Its gap is called direct or indirect in the zone of the magnetic cell, which is twice as large as the crystal's primitive cell and folds its bands. r²SCAN puts the filled 5f levels of plutonium too high and the empty ones too low, so the real gap may be much wider than r²SCAN's, as it was by 1.5 to 2 eV in our tests of three dioxides.", "r²SCAN can choose the wrong magnetic order, or give one to a crystal that really has none."], "values": {"formation_energy_eV_per_atom": -2.55, "energy_above_hull_meV_per_atom": 0, "cohesive_energy_eV_per_atom": 4.73, "band_gap_eV": 1.36, "gap_is_direct": true, "least_direct_gap_eV": 1.36, "density_g_per_cm3": 5.75, "volume_Å3_per_atom": 18.58, "magnetic_order": "antiferromagnetic", "kind_of_order_is_decided_in_this_method": true, "net_moment_μB_per_formula_unit": 0.0, "dimensions_of_bonding": 3, "is_polar": false, "nearest_neighbours_Å": {"Pu–O": 2.17, "Sr–O": 2.54, "Rb–O": 2.85}, "neighbours": {"Rb1": "6 O (4 at 2.85 and 2 at 3.14 Å)", "Rb2": "6 O (4 at 2.86 and 2 at 3.13 Å)", "Sr": "6 O (4 at 2.54 and 2 at 2.55 Å) [SrO₆ octahedron, angles 72 to 100°]", "Pu": "6 O (4 at 2.17 and 2 at 2.18 Å) [PuO₆ octahedron, angles 87 to 93°]", "O1": "1 Pu at 2.18 Å, 2 Sr at 2.55 Å and 3 Rb (2 at 2.86 and 1 at 3.14 Å)", "O2": "1 Pu at 2.17 Å, 2 Sr at 2.54 Å and 3 Rb (1 at 2.85, 1 at 2.86 and 1 at 3.13 Å)"}, "shortest_distances_of_other_pairs_Å": {"Rb–Rb": 3.61, "Sr–Sr": 3.63, "Sr–Pu": 3.64, "Rb–Sr": 3.85, "Rb–Pu": 3.86}, "lowest_mixture_of_other_formulas": [{"formula": "Rb2SrPuO4", "space_group": "P2/m", "share_of_atoms": 0.444, "formation_energy_eV_per_atom": -2.619, "structure_is_from": "Alexandria"}, {"formula": "Rb5PuO6", "space_group": "C2/m", "share_of_atoms": 0.333, "formation_energy_eV_per_atom": -2.052, "structure_is_from": "Alexandria"}, {"formula": "SrO", "space_group": "Fm-3m", "share_of_atoms": 0.222, "formation_energy_eV_per_atom": -2.976, "structure_is_from": "the Materials Project"}], "energy_above_that_mixture_meV_per_atom": -40}, "structure": {"cell": {"a": 6.308, "b": 10.909, "c": 6.812, "beta": 107.96}, "sites": [["Rb", "2a", 0, 0, 0], ["Rb", "4g", 0, 0.3309, 0], ["Sr", "4h", 0, 0.1665, 0.5], ["Pu", "2d", 0, 0.5, 0.5], ["O", "4i", 0.272, 0, 0.684], ["O", "8j", 0.2057, 0.3552, 0.6823]], "relaxed_in": "r²SCAN", "before_relaxation": {"source": "a calculated one from the Alexandria database", "space_group": "C2/m", "cell": {"a": 6.363, "b": 11.009, "c": 6.879, "beta": 107.97}, "sites": [["Rb", "2a", 0, 0, 0], ["Rb", "4g", 0, 0.3323, 0], ["Sr", "4h", 0, 0.1666, 0.5], ["Pu", "2d", 0, 0.5, 0.5], ["O", "4i", 0.2726, 0, 0.6831], ["O", "8j", 0.2051, 0.3557, 0.6819]]}}, "notes_on_the_results": {"notes": ["Through its 6 O, Sr shares edges with 3 Sr and 3 Pu. Through its 6 O, Pu shares edges with 6 Sr. That count leaves out Rb.", "The relaxed crystal is itself among the listed phases, one from Alexandria.", "Its bands and formation energy have no values with spin–orbit coupling, since the further runs for that didn't find the crystal's gap again, even without the coupling. In r²SCAN their gaps are 1.32 eV with it and 1.10 eV without it, on their own k-mesh."]}, "run_times": {"relaxation_and_ground_state": ["The learned potential PET-OMat, first guess at the structure, which DFT may not use (12 atoms): 8 s on 4 vCPUs (AMD EPYC).", "r²SCAN single point, 10 runs: from 11 s (12 atoms, 30 k-points, light settings) to 56 s (24 atoms, 16 k-points, spin-polarised, light settings) on 4 vCPUs (AMD EPYC), summing to 4.7 min.", "r²SCAN single point, 11 runs (spin-polarised): from 18 s (24 atoms, 15 k-points, light settings) to 9.1 min (24 atoms, 90 k-points) on 16 vCPUs (AMD EPYC), summing to 16 min.", "r²SCAN relaxation (12 atoms, 45 k-points, spin-polarised, 7 steps): 39 s on 16 vCPUs (AMD EPYC).", "r²SCAN single point with band energies, 6 runs (24 atoms, spin-polarised): from 30 s (18 k-points, bands at 12 k-points) to 11 min (90 k-points, bands at 117 k-points) on 16 vCPUs, summing to 37 min.", "r²SCAN+SOC single point with band energies (24 atoms, 18 k-points, bands at 12 k-points): 16 min on 16 vCPUs (AMD EPYC).", "Together these used 19 vCPU-hours."]}}